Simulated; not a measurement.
{"formula": "Al3Te3I", "space_group": "Pnma", "property": "electronic permittivity and Born charges", "method": {"name": "HSE06 perturbation theory, with the ions held, on the structure from r²SCAN+rVV10", "program": "dft", "known_error": "In our tests of HSE06 on 19 crystals without moments, the electronic permittivity was typically 2% from the measured one, and at worst 35% too low."}, "notes": ["The indices and the reflectance, at normal incidence, hold well below the gap and above the vibrations, and the polarisability is by Clausius and Mossotti's relation. A single permittivity is a mean over directions, and the single index and the reflectance follow from the mean electronic permittivity. The principal indices are listed lowest first, and the birefringence is their spread.", "Tensors have x along a and y in the plane of a and b, and a Born tensor is that of the atom at its site's listed position, with a row for each direction of the field. An element's sites are numbered in the structure's order.", "The structure's stability wasn't tested in HSE06.", "The values leave out spin–orbit coupling.", "The remaining notes are on the crystal's structure and ground state.", "The gap in r²SCAN+rVV10 is typically 20 to 30% too narrow, by our tests."], "caution": "Some of these results are doubtful; see the notes after them.", "structure": {"cell": {"a": 11.303, "b": 4.107, "c": 19.886}, "sites": [["Al", "4c", 0.0481, 0.25, 0.1008], ["Al", "4c", 0.1651, 0.25, 0.6324], ["Al", "4c", 0.169, 0.25, 0.9924], ["Te", "4c", 0.0923, 0.25, 0.8657], ["Te", "4c", 0.177, 0.25, 0.4996], ["Te", "4c", 0.2258, 0.25, 0.1904], ["I", "4c", 0.4521, 0.25, 0.8313]], "relaxed_in": "r²SCAN+rVV10", "starting_structure": "a measured one from the Crystallography Open Database"}, "values": {"electronic_permittivity": 5.96, "refractive_index": 2.44, "principal_refractive_indices": [2.326, 2.419, 2.572], "birefringence": 0.246, "reflectance_below_the_gap": 0.175, "electronic_polarisability_Å3_per_formula_unit": 34.3, "electronic_permittivity_tensor": [[5.85, 0, 0], [0, 6.62, 0], [0, 0, 5.41]], "born_charges_e": [{"site": "Al1", "mean": 1.48, "tensor": [[1.48, 0, 0.22], [0, 2.21, 0], [0.39, 0, 0.75]]}, {"site": "Al2", "mean": 2.18, "tensor": [[2.53, 0, -0.54], [0, 2.53, 0], [-0.68, 0, 1.47]]}, {"site": "Al3", "mean": 1.54, "tensor": [[1.22, 0, 0.5], [0, 2.09, 0], [0.62, 0, 1.29]]}, {"site": "Te1", "mean": -1.38, "tensor": [[-1.09, 0, -0.2], [0, -2.16, 0], [-0.31, 0, -0.88]]}, {"site": "Te2", "mean": -1.35, "tensor": [[-0.94, 0, 0.5], [0, -2.09, 0], [0.37, 0, -1.0]]}, {"site": "Te3", "mean": -1.31, "tensor": [[-1.22, 0, -0.34], [0, -1.99, 0], [-0.58, 0, -0.72]]}, {"site": "I", "mean": -1.16, "tensor": [[-1.99, 0, -0.37], [0, -0.6, 0], [-0.55, 0, -0.91]]}]}, "ground_state": {"method": "r²SCAN+rVV10", "program": "dft", "energy_above_hull_meV_per_atom": 0, "magnetic_order": "none"}, "notes_on_the_results": {"notes": ["Those differ slightly, which adds to the error of any difference between the runs, and can by itself fail a check.", "The field's k-mesh was a little too coarse. So HSE06's response is corrected by two thirds of the change that r²SCAN shows from that mesh to a converged one, since HSE06's electronic permittivity changed by about that share in our tests. Uncorrected, the mean electronic permittivity is 5.84."]}, "run_times": {"this_property": ["HSE06 single point (28 atoms, 8 k-points): 58 s on 16 vCPUs (Intel Xeon).", "HSE06 DFPT permittivity and Born charges with their ground state (28 atoms, 8 k-points): 40 min on 32 vCPUs (Intel Xeon).", "r²SCAN DFPT permittivity and Born charges with their ground state (28 atoms, 8 k-points): 5.5 min on 16 vCPUs (Intel Xeon).", "r²SCAN DFPT permittivity and Born charges with their ground state (28 atoms, 20 k-points, 80-point k-mesh for the density and further k-points of its own for the field's response): 6.9 min on 16 vCPUs (Intel Xeon).", "Together these used 25 vCPU-hours."]}}